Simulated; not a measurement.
{"formula": "Rb2KLaBr6", "space_group": "P2_1/c", "property": "electric field gradients and quadrupole couplings", "method": {"name": "r²SCAN+rVV10", "program": "dft", "known_error": "In our tests on 74 crystals, 83 quadrupole couplings of various elements lay typically 10% from the measured ones, and within 25% four times in five, though small ones can be far off."}, "notes": ["The gradients are for atoms at rest. Vzz is the tensor's principal value of largest size. A coupling is the size of eQVzz/h, for the isotope's tabulated quadrupole moment Q (Stone, IAEA, INDC(NDS)-0833, 2021). A site's number counts its element's sites in the structure's order.", "The remaining notes are on the crystal's structure and ground state.", "The gap of a halide in r²SCAN+rVV10 is typically 25 to 35% too narrow, by our tests."], "caution": "Some of these results are doubtful; see the notes after them.", "values": {"sites": {"Rb": {"Vzz_1e21_V_per_m2": -1.81, "asymmetry": 0.72, "isotope": "87Rb", "quadrupole_coupling_size_MHz": 5.85, "highest_NQR_line_MHz": 3.17}, "K": {"Vzz_1e21_V_per_m2": 0.61, "asymmetry": 0.37, "isotope": "39K", "quadrupole_coupling_size_MHz": 0.894, "highest_NQR_line_MHz": 0.457}, "La": {"Vzz_1e21_V_per_m2": 1.34, "asymmetry": 0.86, "isotope": "139La", "quadrupole_coupling_size_MHz": 6.65, "highest_NQR_line_MHz": 1.31}, "Br1": {"Vzz_1e21_V_per_m2": 4.45, "asymmetry": 0.48, "Vzz_axis": "towards a neighbouring La", "isotope": "79Br", "quadrupole_coupling_size_MHz": 33.2, "highest_NQR_line_MHz": 17.2}, "Br2": {"Vzz_1e21_V_per_m2": 6.02, "asymmetry": 0.59, "Vzz_axis": "towards a neighbouring La", "isotope": "79Br", "quadrupole_coupling_size_MHz": 45.0, "highest_NQR_line_MHz": 23.8}, "Br3": {"Vzz_1e21_V_per_m2": 4.58, "asymmetry": 0.69, "Vzz_axis": "towards a neighbouring La", "isotope": "79Br", "quadrupole_coupling_size_MHz": 34.2, "highest_NQR_line_MHz": 18.4}}}, "structure": {"cell": {"a": 7.799, "b": 8.61, "c": 13.576, "beta": 122.87}, "sites": [["Rb", "4e", 0.2098, 0.0891, 0.747], ["K", "2a", 0, 0, 0], ["La", "2d", 0.5, 0, 0.5], ["Br", "4e", 0.136, 0.1767, 0.4452], ["Br", "4e", 0.2672, 0.7076, 0.4339], ["Br", "4e", 0.3869, 0.0457, 0.2582]], "relaxed_in": "r²SCAN+rVV10", "starting_structure": "a calculated one from the Alexandria database"}, "ground_state": {"method": "r²SCAN+rVV10", "program": "dft", "energy_above_hull_meV_per_atom": 43, "magnetic_order": "none"}, "notes_on_the_results": {"notes": ["By Löwdin's projections, Br1's p orbital along the axis of Vzz holds 1.81 electrons, and the two across it 1.89 each on average; Br2's p orbital along the axis of Vzz holds 1.80 electrons, and the two across it 1.90 each on average; Br3's p orbital along the axis of Vzz holds 1.80 electrons, and the two across it 1.89 each on average. These counts move charge from anions to cations, so they compare only between sites with like neighbours, and to about 0.03 electron. In our tests an imbalance of under 0.2 electron followed the gradient poorly.", "Where the asymmetry is near 1, Vzz's sign and axis say little."]}, "run_times": {"this_property": ["r²SCAN+rVV10 single point with electric field gradients (20 atoms, 60 k-points): 16 s on 16 vCPUs (Intel Xeon).", "r²SCAN+rVV10 single point (20 atoms, 60 k-points): 33 s on 16 vCPUs (Intel Xeon).", "Together these used 13 vCPU-minutes."]}}